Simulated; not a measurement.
{"material": "amorphous SiO₂/largely crystalline HfO₂ with an oxide layer of 50% Ho and 50% W", "family": "dipole layers between amorphous silica and largely crystalline hafnia", "design": {"dopant": "W", "codopant": "Ho", "share": 50}, "added_cations_1e14_per_cm2": {"Ho": 3.63, "W": 3.63}, "method": "Learned potentials made this structure. NEP89 quenched the two films, and PET-MAD relaxed them, and then, with every mass set to 25 u, melted the middle of the stack at 5000 K, held it at 3200 K for 4.5 ps, cooled it to 1400 K in 9 ps and then to 100 K, and relaxed it. r²SCAN in our DFT code at 500 eV (PAW, Γ point, dipole correction) then relaxed it for up to 12 steps, towards 0.12 eV/Å. Atoms tagged 0 stayed where the potentials put them, and those tagged 2 moved as one body. The undoped stacks' and crystalline oxides' values were calculated beforehand in our DFT code, with the same PAW files. A threshold shift is the vacuum step of a blank, which is the same stack with a layer of HfO₂, less this stack's. The learned potential is poor for open 4f shells, so it melted Y in place of Ho, and only the DFT relaxation tells the two apart. There Ho is trivalent, with its 4f electrons held in the core, so their levels are left out of the gap.", "check_against_measurements": "This method missed its check: for six elements, differences between mean shifts were 0.32 V off, where 0.25 was allowed and predicting no change gives 0.44. That supports a large change's direction, and not its size. The other quantities are unchecked. No measured shift was compared for Ho. No measured shift was compared for W.", "limits": "There is no silicon channel, gate metal or fixed charge, and the layer was put at the interface by hand. The potentials have no explicit long-range electrostatics. PET-MAD's energies favour large dipoles more than r²SCAN's do, so it probably exaggerates differences between layers. The slab's free faces can set its gap. The melt's height is fixed by an assumed volume for each oxide, which the added thickness mostly repeats.", "note": "This is one small glass. Its step scatters from glass to glass by 0.6 to 1.2 V, depending on the layer, so only the mean of many is a prediction. A state's shares are as our DFT code divides it among the atoms, and another division would give other shares.", "caution": "Some of these results are doubtful; see the notes after them.", "zero_of_the_shifts": "The blank only adds HfO₂ to HfO₂, which should shift nothing, yet its vacuum step lies 0.26 ± 0.05 V from that of the stack with no layer, for an unknown cause. So the zero of these shifts is unsure by about that much, and those from the blank were mostly more negative than the measured ones. This layer's mean shift is negative from the blank and positive from the stack with no layer, so the calculation doesn't show which way it moves a threshold.", "threshold_shift_of_all_cells_V": {"mean": -0.226, "standard_error": 0.082, "cells": 126, "mean_from_the_stack_with_no_layer": 0.037}, "r2SCAN": {"vacuum_step_hafnia_less_silica_eV": -1.494, "slab_gap_eV": 2.468, "highest_filled_state_shares": {"Si": 0.03, "O": 0.95, "Hf": 0.0, "W": 0.0, "Ho": 0.01}, "lowest_empty_state_shares": {"Si": 0.02, "O": 0.37, "Hf": 0.03, "W": 0.58, "Ho": 0.0}, "threshold_shift_V": -0.05, "largest_force_left_eV_per_angstrom": 0.398, "dopants": {"Ho": {"effective_coordination_number": 5.08, "oxygen_bond_angstrom": 2.218, "share_of_its_oxygens_on_Si": 0.5, "share_of_its_oxygens_on_Hf": 0.5}, "W": {"effective_coordination_number": 4.46, "oxygen_bond_angstrom": 1.821, "share_of_its_oxygens_on_Si": 0.21, "share_of_its_oxygens_on_Hf": 0.53}}, "Si_O_Si_bridges": 42, "oxygens_on_one_Si": 12, "O_O_bonds": 0}, "structure_from_the_learned_potentials": {"cell_angstrom": [10.5, 10.5, 30.0], "elements": "Si O Si Si Si O O O O Si O O Si O O O O O Si O O Si O O Si Si O Si O Si O O O O Si O O Si O Si O O O Si Si O Si Si Si O Si O O O Si O O O O O O O O Si O O O O O Si O O Hf O Hf O O O O O O Hf O O O Hf Hf O Hf O O Hf Hf Hf O O Hf O Hf O O Hf Hf Hf O Hf O O O Hf O O Hf Hf Hf O O O O O O Hf O O Hf O O O O O O O O O O Hf O O Hf Hf O O O O O O O O O O O W O O O O W W O O O Ho O O W Ho Ho O Ho O", "tags": "00001001110001000001110011011001110110111000011011000011100110111100100022121212221221212222211121112112212222112212212112211122222111111211111111111111111111111111111111", "positions_angstrom": [[8.664, 9.329, 6.295], [10.185, 8.838, 6.234], [7.684, 6.596, 6.148], [7.259, 2.282, 8.574], [9.084, 7.547, 11.064], [2.057, 10.131, 6.216], [5.978, 1.662, 7.781], [0.631, 6.348, 13.038], [1.659, 1.002, 12.78], [2.801, 2.396, 9.115], [9.453, 3.037, 5.302], [3.985, 9.291, 7.692], [4.941, 5.082, 6.322], [9.995, 10.267, 9.926], [10.035, 4.465, 7.551], [1.264, 8.725, 8.28], [8.048, 9.364, 7.815], [1.68, 3.224, 8.348], [7.469, 8.053, 8.615], [1.823, 9.516, 10.855], [3.7, 7.299, 9.769], [2.22, 10.0, 12.371], [6.226, 5.941, 5.805], [8.746, 0.332, 5.685], [5.284, 4.324, 9.201], [0.273, 7.922, 13.416], [8.416, 2.32, 7.459], [8.888, 0.734, 10.755], [4.213, 3.14, 9.306], [5.539, 1.998, 6.235], [4.389, 0.881, 5.964], [9.324, 2.17, 15.095], [8.474, 6.103, 11.52], [7.742, 1.302, 9.718], [3.386, 0.126, 7.006], [2.258, 2.174, 10.627], [0.419, 4.861, 9.967], [2.026, 5.938, 6.169], [7.979, 10.478, 11.838], [4.219, 6.422, 11.039], [6.813, 3.732, 9.175], [6.88, 1.986, 5.312], [7.811, 8.13, 5.547], [4.512, 8.522, 8.993], [0.859, 4.606, 8.465], [9.665, 2.041, 11.281], [2.082, 2.453, 12.183], [1.22, 8.806, 6.659], [1.871, 5.315, 12.915], [5.183, 5.212, 10.53], [9.922, 4.499, 5.922], [8.8, 5.603, 5.526], [1.813, 5.718, 7.77], [5.887, 7.891, 8.474], [4.66, 3.267, 13.889], [2.925, 5.797, 11.822], [5.232, 7.134, 12.092], [4.932, 5.23, 7.925], [3.539, 5.602, 5.703], [9.714, 8.391, 12.31], [1.146, 3.83, 12.54], [0.9, 5.006, 5.405], [4.928, 9.542, 10.17], [0.623, 9.094, 9.756], [10.352, 7.661, 10.05], [8.318, 4.322, 13.357], [4.967, 3.49, 6.011], [1.839, 7.519, 5.916], [3.83, 10.149, 12.876], [8.409, 1.913, 5.888], [7.998, 6.759, 7.763], [3.024, 1.074, 8.249], [6.249, 5.145, 23.173], [7.361, 3.395, 22.882], [3.203, 9.906, 17.484], [10.082, 10.393, 22.685], [8.341, 2.457, 20.467], [7.692, 1.646, 24.696], [4.335, 6.526, 16.124], [4.883, 1.643, 24.648], [10.081, 3.388, 22.68], [3.585, 10.392, 24.271], [7.033, 6.341, 15.06], [2.113, 10.392, 22.879], [7.363, 10.397, 22.883], [2.041, 8.046, 19.475], [0.998, 1.642, 23.162], [8.258, 4.56, 18.268], [0.999, 8.642, 23.164], [2.441, 8.644, 24.694], [2.44, 1.645, 24.687], [8.837, 3.393, 24.269], [0.999, 5.141, 23.162], [10.011, 3.593, 20.636], [0.473, 1.665, 21.019], [8.772, 8.781, 20.558], [6.25, 8.647, 23.171], [2.482, 5.283, 14.426], [9.719, 7.098, 20.665], [6.032, 6.065, 18.648], [4.833, 10.395, 22.688], [5.068, 6.702, 20.272], [2.097, 4.594, 19.182], [8.836, 10.395, 24.271], [7.694, 5.144, 24.698], [1.234, 1.339, 19.106], [10.135, 1.644, 24.641], [4.884, 5.144, 24.647], [2.112, 6.892, 22.88], [6.247, 1.646, 23.172], [8.49, 7.279, 17.08], [1.836, 8.391, 17.449], [3.586, 6.892, 24.272], [3.583, 3.392, 24.271], [9.075, 0.269, 20.644], [10.08, 6.892, 22.681], [4.883, 8.642, 24.644], [6.628, 9.214, 17.838], [2.44, 5.142, 24.693], [9.989, 0.397, 18.956], [5.903, 2.884, 18.784], [8.839, 6.893, 24.272], [7.693, 8.649, 24.698], [2.19, 10.09, 19.362], [7.15, 4.007, 19.787], [2.933, 2.776, 19.456], [4.832, 6.893, 22.688], [10.135, 5.141, 24.637], [4.832, 3.393, 22.689], [2.112, 3.394, 22.876], [10.135, 8.638, 24.64], [6.008, 8.439, 20.79], [4.631, 0.46, 18.806], [4.198, 8.478, 18.981], [0.489, 3.37, 18.866], [7.242, 5.737, 17.106], [0.402, 6.81, 19.03], [7.361, 6.896, 22.888], [6.853, 6.034, 13.046], [4.28, 2.374, 17.916], [4.742, 0.905, 16.333], [1.046, 4.954, 20.958], [9.751, 4.974, 15.819], [0.898, 8.346, 21.061], [7.129, 3.837, 15.999], [3.305, 9.588, 15.417], [4.129, 3.522, 15.46], [3.128, 6.286, 19.885], [1.583, 8.866, 13.349], [2.396, 1.238, 17.374], [6.01, 5.131, 21.058], [8.664, 3.758, 15.078], [5.53, 4.489, 13.403], [3.832, 4.383, 17.768], [8.793, 5.241, 20.712], [1.779, 5.43, 17.117], [3.315, 5.16, 16.118], [5.871, 9.685, 19.319], [5.263, 1.746, 13.938], [7.802, 8.185, 10.217], [6.041, 9.635, 14.561], [6.176, 9.339, 11.86], [3.41, 3.033, 12.887], [7.382, 7.94, 13.15], [4.601, 0.114, 14.675], [9.612, 4.111, 11.409], [0.123, 6.926, 16.817], [10.091, 8.003, 14.883], [7.862, 8.355, 15.185], [7.032, 0.292, 20.114]]}, "structure_after_r2SCAN": {"cell_angstrom": [10.5, 10.5, 30.0], "elements": "Si O Si Si Si O O O O Si O O Si O O O O O Si O O Si O O Si Si O Si O Si O O O O Si O O Si O Si O O O Si Si O Si Si Si O Si O O O Si O O O O O O O O Si O O O O O Si O O Hf O Hf O O O O O O Hf O O O Hf Hf O Hf O O Hf Hf Hf O O Hf O Hf O O Hf Hf Hf O Hf O O O Hf O O Hf Hf Hf O O O O O O Hf O O Hf O O O O O O O O O O Hf O O Hf Hf O O O O O O O O O O O W O O O O W W O O O Ho O O W Ho Ho O Ho O", "tags": "00001001110001000001110011011001110110111000011011000011100110111100100022121212221221212222211121112112212222112212212112211122222111111211111111111111111111111111111111", "positions_angstrom": [[8.664, 9.329, 6.295], [10.185, 8.838, 6.234], [7.684, 6.596, 6.148], [7.259, 2.282, 8.574], [9.04, 7.402, 11.0], [2.057, 10.131, 6.216], [5.978, 1.662, 7.781], [0.557, 6.162, 12.931], [1.517, 0.817, 12.774], [2.76, 2.365, 9.125], [9.453, 3.037, 5.302], [3.985, 9.291, 7.692], [4.941, 5.082, 6.322], [9.999, 10.209, 9.869], [10.035, 4.465, 7.551], [1.264, 8.725, 8.28], [8.048, 9.364, 7.815], [1.68, 3.224, 8.348], [7.469, 8.053, 8.615], [1.72, 9.294, 10.931], [3.652, 7.297, 9.728], [2.054, 9.794, 12.448], [6.226, 5.941, 5.805], [8.746, 0.332, 5.685], [5.246, 4.316, 9.208], [0.131, 7.685, 13.417], [8.416, 2.32, 7.459], [8.959, 0.682, 10.744], [4.136, 3.168, 9.411], [5.539, 1.998, 6.235], [4.389, 0.881, 5.964], [8.834, 1.595, 14.555], [8.424, 5.938, 11.339], [7.847, 1.422, 9.764], [3.386, 0.126, 7.006], [2.054, 1.918, 10.498], [0.435, 4.848, 9.968], [2.026, 5.938, 6.169], [8.014, 10.391, 11.753], [4.125, 6.405, 11.0], [6.77, 3.721, 9.162], [6.88, 1.986, 5.312], [7.811, 8.13, 5.547], [4.512, 8.522, 8.993], [0.859, 4.606, 8.465], [9.828, 1.907, 11.329], [1.873, 2.226, 12.045], [1.22, 8.806, 6.659], [1.807, 5.138, 12.816], [5.212, 5.276, 10.5], [9.922, 4.499, 5.922], [8.8, 5.603, 5.526], [1.813, 5.718, 7.77], [5.887, 7.891, 8.474], [4.611, 2.906, 13.447], [2.858, 5.663, 11.726], [5.082, 7.096, 12.107], [4.932, 5.23, 7.925], [3.539, 5.602, 5.703], [9.654, 8.208, 12.266], [1.06, 3.669, 12.455], [0.9, 5.006, 5.405], [4.954, 9.496, 10.2], [0.583, 9.0, 9.744], [10.269, 7.582, 9.951], [8.118, 4.003, 13.002], [4.967, 3.49, 6.011], [1.839, 7.519, 5.916], [3.649, 9.886, 12.925], [8.409, 1.913, 5.888], [7.998, 6.759, 7.763], [3.024, 1.074, 8.249], [5.916, 4.115, 22.896], [7.028, 2.365, 22.606], [2.874, 8.898, 17.226], [9.749, 9.362, 22.408], [8.017, 1.523, 20.075], [7.358, 0.616, 24.42], [4.401, 5.628, 16.259], [4.549, 0.612, 24.372], [9.748, 2.358, 22.404], [3.252, 9.362, 23.995], [6.75, 5.948, 14.788], [1.78, 9.361, 22.603], [7.029, 9.367, 22.607], [1.735, 7.05, 19.203], [0.664, 0.612, 22.885], [7.789, 3.739, 17.763], [0.666, 7.612, 22.888], [2.108, 7.613, 24.418], [2.107, 0.615, 24.411], [8.504, 2.362, 23.993], [0.666, 4.111, 22.886], [9.678, 2.56, 20.371], [0.11, 0.62, 20.716], [8.51, 7.784, 20.241], [5.917, 7.616, 22.894], [2.384, 5.094, 14.346], [9.438, 6.085, 20.367], [5.768, 5.139, 18.545], [4.5, 9.365, 22.412], [4.71, 5.691, 20.131], [1.707, 3.656, 18.87], [8.503, 9.364, 23.995], [7.36, 4.113, 24.422], [0.889, 0.361, 18.791], [9.802, 0.613, 24.365], [4.55, 4.114, 24.371], [1.778, 5.862, 22.604], [5.914, 0.615, 22.896], [8.252, 6.439, 16.846], [1.581, 7.401, 17.134], [3.252, 5.861, 23.996], [3.25, 2.362, 23.995], [8.758, -0.717, 20.316], [9.747, 5.861, 22.404], [4.55, 7.612, 24.368], [6.335, 8.093, 17.522], [2.107, 4.112, 24.417], [9.635, -0.578, 18.611], [5.532, 1.89, 18.837], [8.506, 5.863, 23.996], [7.36, 7.619, 24.422], [1.84, 9.106, 19.113], [6.857, 3.214, 19.398], [2.495, 1.82, 19.299], [4.499, 5.863, 22.412], [9.802, 4.11, 24.361], [4.499, 2.362, 22.413], [1.779, 2.364, 22.6], [9.802, 7.608, 24.364], [5.71, 7.433, 20.537], [4.403, -0.608, 18.368], [3.876, 7.491, 18.796], [0.121, 2.393, 18.567], [6.779, 5.113, 16.783], [0.113, 5.832, 18.718], [7.028, 5.866, 22.612], [6.685, 5.801, 12.771], [3.959, 1.413, 17.928], [4.617, 0.863, 16.016], [0.671, 3.994, 20.676], [9.646, 4.231, 15.408], [0.61, 7.304, 20.794], [6.78, 3.388, 15.492], [3.736, 8.97, 15.4], [3.932, 3.111, 14.958], [2.798, 5.278, 19.626], [1.385, 8.713, 13.478], [2.128, 0.242, 17.128], [5.691, 4.127, 20.828], [8.359, 3.238, 14.654], [5.444, 4.17, 13.022], [3.489, 3.338, 17.464], [8.491, 4.249, 20.351], [1.558, 4.591, 16.891], [3.177, 4.449, 15.947], [5.584, 8.597, 19.01], [5.242, 1.405, 13.53], [7.765, 8.128, 10.221], [6.206, 9.537, 14.414], [6.268, 9.222, 11.851], [3.315, 2.771, 12.517], [7.344, 7.662, 13.052], [4.651, -0.158, 14.539], [9.577, 3.98, 11.271], [-0.17, 6.034, 16.502], [9.881, 7.543, 14.844], [7.664, 7.857, 15.151], [6.719, -0.753, 19.766]]}, "notes_on_the_results": {"known_limit": "Where our DFT code holds a lanthanide's 4f shell in the core, it uses pslibrary's PAW files with an added f projector. That projector was set by agreement with VASP, so a repeat in VASP isn't wholly independent. "}, "run_times": ["melt and quench of 2 cells with the learned potential PET-MAD, 64 runs (170 atoms): 2,266 to 6,085 s each on 4 vCPUs (AMD EPYC, Intel Xeon).", "r²SCAN relaxation in our DFT code, 127 runs (170 atoms): 151 to 2,371 s each on 16 vCPUs (AMD EPYC, Intel Xeon).", "HSE06 single point in our DFT code, 4 runs (170 atoms): 523 to 592 s each on 16 vCPUs (AMD EPYC)."]}